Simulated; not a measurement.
{"formula": "AuV2S4", "space_group": "Imm2", "property": "surface energy and band edges", "of": {"face": "(0 3 1)", "terminations": ["S, with Au at 0.14 Å, S at 0.29 Å and V at 0.45 Å beneath it as cut", "V, with S at 0.16 Å and S at 0.46 Å beneath it as cut"]}, "method": {"name": "r²SCAN on a slab, with HSE06 for the band edges that are marked so", "program": "dft", "known_error": "Magnets with a gap are untested, and on ten faces of other crystals ionisation energies were on average 0.8 eV too low in r²SCAN and 0.4 eV off in HSE06, and up to 1.7 and 1.1 too low."}, "notes": ["The band edges given are the crystal's own.", "The surface stress is rough: in our test on one face of a metal, it went from 0.8 to 1.9 N/m with the mesh and the thickness.", "The moments are sizes, for each element's outermost atoms, however deep those lie. Each is within a sphere whose radius is about 0.4 of its atom's shortest bond, so a change in that bond at the face changes the value by that alone.", "The slab's two sides differ, so its energy and stress are their means, and any pair of numbers is in the order of the terminations.", "The slab's atoms weren't shaken in DFT, so any distortion that orders the orbitals at the face may have been missed. In our tests with a U on six faces whose ions have a choice of orbitals, shaking lowered two surface energies, by 12 and 23%.", "The slab is bare and stoichiometric. A learned potential (PET-OMat) chose its cut and starting positions, from which r²SCAN relaxed it, with its middle held. A reconstruction may have been missed.", "The values leave out spin–orbit coupling.", "The remaining notes are on the crystal's structure and ground state.", "r²SCAN can choose the wrong magnetic order, or give one to a crystal that really has none."], "caution": "Some of these results are doubtful; see the notes after them.", "values": {"mean_surface_energy_J_per_m2": 0.84, "ionisation_energy_eV": [5.67, 5.64], "electron_affinity_eV": [5.38, 5.35], "ionisation_energy_hse06_eV": [5.97, 6.09], "electron_affinity_hse06_eV": [5.14, 5.26], "work_function_eV": [5.55, 5.51], "mean_tensile_surface_stress_averaged_over_directions_N_per_m": 0.3, "outer_atoms_move_out_from_slab_middle_A": [{"S": 0.08}, {"V": -0.81}], "moment_within_spheres_of_topmost_atoms_μB": [{"V": 0.56}, {"V": 1.48}], "their_moment_within_spheres_in_the_crystal_μB": [{"V": 0.88}, {"V": 0.88}]}, "structure": {"cell": {"a": 3.229, "b": 14.921, "c": 5.631}, "sites": [["Au", "2a", 0, 0, 0], ["V", "4d", 0, 0.2499, 0.3329], ["S", "4d", 0, 0.1535, 1.0008], ["S", "4d", 0, 0.3463, 1.0007]], "relaxed_in": "r²SCAN", "starting_structure": "a calculated one, made by putting other elements into a structure from the Materials Project or the Crystallography Open Database and relaxing it with the learned potential PET-OMat", "slab": {"atoms": 140, "thickness_A": 18.6, "surface_cell": {"a": 3.23, "b": 45.08, "gamma": 90.0}}}, "ground_state": {"method": "r²SCAN", "program": "dft", "energy_above_hull_meV_per_atom": 27, "magnetic_order": "antiferromagnetic"}, "notes_on_the_results": {"notes": ["Relaxing moves S atoms by up to 1.5 Å, so the values are of a face that has rearranged, and may no longer end as it was cut.", "The slab was started in the crystal's magnetic order, and no other was tried, but the spins of some V atoms near a face turned over.", "The slab has no gap. That may be because its faces have states of their own or charge passes between them, but also because its d or f electrons have filled other orbitals than in the crystal, so all its values are doubtful.", "HSE06 was run on a mesh that is coarse for a slab with no gap, so its band edges are less sure.", "The cut breaks 8.2 V–S (2.34 to 2.38 Å) and 2.7 Au–S (2.29 Å) bonds per nm², besides 5.5 V–V (3.21 to 3.28 Å) contacts, for the two new faces together.", "Another cut of this face gives 0.79 J/m², as the mean of its two sides.", "The remaining notes are on the crystal's structure and ground state.", "In its magnetic order, a distortion shifts atoms by up to 0.02 Å, which is averaged out in the structure that is given.", "The ground state's band edges weren't searched for again with spin–orbit coupling, so its gap with that may be too wide.", "Calculated moments can open a gap as narrow as this crystal's in one that is really a metal, as r²SCAN's do in TaSe₂, though a real gap may also be wider."]}, "run_times": {"this_property": ["The learned potential PET-OMat, first guess at the structure, which DFT may not use (28 atoms): 11 s on 4 vCPUs (AMD EPYC).", "The learned potential PET-OMat, screening and relaxations of candidate slabs, 5 runs: from 50 s (at most 96 atoms, 1 face) to 4.6 min (at most 200 atoms, 9 faces) on 16 vCPUs, summing to 13 min.", "r²SCAN single point, 26 runs (spin-polarised): from 39 s (28 atoms, 27 k-points, cell with vacuum) to 31 min (84 atoms, 34 k-points, cell with vacuum) on 16 vCPUs (Intel Xeon), summing to 3.6 h.", "r²SCAN single point (28 atoms, 10 k-points, spin-polarised, cell with vacuum): 3.2 min on 4 vCPUs (Intel Xeon).", "r²SCAN single point, 4 runs (140 atoms, 34 k-points, spin-polarised, cell with vacuum): 25 to 34 min each on 32 vCPUs (Intel Xeon), summing to 1.9 h.", "r²SCAN relaxation in a fixed cell, 13 runs (spin-polarised, cell with vacuum): from 51 s (28 atoms, 14 k-points, 5 steps) to 26 min (84 atoms, 12 k-points, 7 steps) on 16 vCPUs (Intel Xeon), summing to 2.0 h.", "r²SCAN relaxation in a fixed cell, 3 runs (spin-polarised, cell with vacuum): from 9.4 min (140 atoms, 12 k-points, 5 steps) to 22 min (84 atoms, 24 k-points, 11 steps) on 32 vCPUs (Intel Xeon), summing to 52 min.", "r²SCAN single point with band energies, 4 runs (spin-polarised): from 28 s (28 atoms, 24 k-points, bands at 1 k-point) to 10 min (56 atoms, 85 k-points, bands at 23 k-points, cell with vacuum) on 16 vCPUs (Intel Xeon), summing to 16 min.", "r²SCAN single point with band energies (140 atoms, 34 k-points, bands at 16 k-points, spin-polarised, cell with vacuum): 30 min on 32 vCPUs (Intel Xeon).", "HSE06 single point with band energies, 2 runs (28 atoms, 24 k-points, bands at 6 k-points, spin-polarised): 3.3 to 4.3 min each on 32 vCPUs (Intel Xeon).", "PBEsol+U single point, 4 runs (28 atoms, 6 k-points, spin-polarised): 28 to 53 s each on 4 vCPUs (AMD EPYC), summing to 2.7 min.", "PBEsol+U search for the lowest filling of the orbitals (28 atoms, 6 k-points, spin-polarised, light settings): 12 min on 4 vCPUs (AMD EPYC).", "HSE06 single point, 3 runs (spin-polarised, cell with vacuum): from 4.0 min (28 atoms, 14 k-points) to 22 min (56 atoms, 7 k-points) on 16 vCPUs (Intel Xeon), summing to 32 min.", "HSE06 single point (84 atoms, 7 k-points, spin-polarised, cell with vacuum): 53 min on 32 vCPUs (Intel Xeon).", "HSE06 single point, with its SCF unconverged, 2 runs (84 atoms, 7 k-points, spin-polarised, cell with vacuum): 72 min to 1.7 h each on 32 vCPUs (Intel Xeon).", "Together these used 336 vCPU-hours.", "These runs were for 6 cuts of its faces together."]}}